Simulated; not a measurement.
{"formula": "Sr7SnN6", "space_group": "Pbcn", "property": "Bader charges", "method": {"name": "r²SCAN, with Bader's analysis of the density", "program": "our DFT code", "known_error": "In our tests on over 100 crystals, our DFT code's and VASP's mean charges of an element differed by 0.01 e in the median, and by about 0.3 e at most, in perchlorates, where our DFT code's match a calculation with all the electrons."}, "notes": ["Sites are numbered by element in the order of the structure's list, and are given only where an element's atoms differ by 0.05 e or more.", "A Bader charge is not an oxidation state: in a salt it's usually smaller, and in an alloy it also counts how the atoms share the space.", "Our own script averages the atoms' charges, and gives any maximum of the density on a bond between two like atoms of a non-metal or metalloid to those atoms.", "The values leave out spin–orbit coupling.", "The remaining notes are on the crystal's structure and ground state.", "The gap in r²SCAN is typically 20 to 30% too narrow, by our tests."], "structure": {"cell": {"a": 11.758, "b": 6.643, "c": 14.096}, "sites": [["Sr", "4c", 0, 0.0612, 0.25], ["Sr", "8d", 0.0355, 0.2308, 0.5212], ["Sr", "8d", 0.2079, 0.3976, 0.1149], ["Sr", "8d", 0.2337, 0.3437, 0.8723], ["Sn", "4c", 0, 0.5661, 0.25], ["N", "8d", 0.0573, 0.3819, 0.3601], ["N", "8d", 0.1336, 0.2471, 0.7038], ["N", "8d", 0.165, 0.0931, 0.9938]], "relaxed_in": "r²SCAN", "starting_structure": "a calculated one from the Materials Project"}, "values": {"mean_charges_e": {"Sr": 1.39, "Sn": 1.66, "N": -1.9}, "charges_of_unlike_sites_e": {"N1": -1.85, "N2": -1.86, "N3": -1.99}, "mean_basin_volumes_Å3": {"Sr": 19.1, "Sn": 15.1, "N": 21.1}}, "ground_state": {"method": "r²SCAN", "program": "our DFT code", "energy_above_hull_meV_per_atom": 28, "magnetic_order": "none"}, "run_times": {"this_property": ["Our DFT code, r²SCAN single point with Bader charges (56 atoms, 40 k-points): 32 s on 16 vCPUs (AMD EPYC)."]}}